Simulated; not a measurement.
{"formula": "La5AuTe4", "space_group": "I4/m", "property": "electric field gradients and quadrupole couplings", "method": {"name": "r²SCAN+rVV10", "program": "dft", "known_error": "These runs use's own PAW data, which differ from the ground state's."}, "notes": ["The gradients are for atoms at rest. Vzz is the tensor's principal value of largest size. A coupling is the size of eQVzz/h, for the isotope's tabulated quadrupole moment Q (Stone, IAEA, INDC(NDS)-0833, 2021). A site's number counts its element's sites in the structure's order.", "Spin–orbit coupling is left out, which can move the gradients at and beside Au and Te. In our tests it moved some heavy elements' by next to nothing, and Bi's in Bi₂Se₃ by over half."], "caution": "Some of these results are doubtful; see the notes after them.", "structure": {"cell": {"a": 10.124, "c": 6.449}, "sites": [["La", "2a", 0, 0, 0], ["La", "8h", 0.2134, 0.4017, 0], ["Au", "2b", 0, 0, 0.5], ["Te", "8h", 0.0932, 0.696, 0]], "relaxed_in": "r²SCAN+rVV10", "starting_structure": "a calculated one from the Alexandria database"}, "values": {"sites": {"La1": {"Vzz_1e21_V_per_m2": -6.78, "asymmetry": 0.0, "isotope": "139La", "quadrupole_coupling_size_MHz": 33.7, "highest_NQR_line_MHz": 7.23}, "La2": {"Vzz_1e21_V_per_m2": -2.71, "asymmetry": 0.2, "isotope": "139La", "quadrupole_coupling_size_MHz": 13.5, "highest_NQR_line_MHz": 2.88}, "Au": {"Vzz_1e21_V_per_m2": -22.5, "asymmetry": 0.0, "Vzz_axis": "along c (towards a neighbouring La)", "isotope": "197Au", "quadrupole_coupling_size_MHz": 298, "highest_NQR_line_MHz": 149}, "Te": {"Vzz_1e21_V_per_m2": 3.66, "asymmetry": 0.95}}}, "ground_state": {"method": "r²SCAN+rVV10", "program": "dft", "energy_above_hull_meV_per_atom": 8, "magnetic_order": "none"}, "notes_on_the_results": {"notes": ["By Löwdin's projections in the DFT code, Au's d orbitals hold 9.54 electrons, and dxy + dx²−y² − (dxz + dyz)/2 − dz² is −0.03, with z along the axis of Vzz. These counts move charge from anions to cations, so they compare only between sites with like neighbours, and to about 0.03 electron. A positive imbalance makes Vzz more positive, but uneven p orbitals, which aren't counted, often outweigh it.", "The gradient at Au is less sure than the known error says. Those of linear gold(I) were 11 to 38% too small, and those of square-planar gold(III) up to 1.9 mm/s off, most of all where the measured one is near zero.", "At La1, La2 and Te, a coarser mesh of k-points may change the gradient by up to a quarter, or by 0.04 × 10²¹ V/m² where it is small.", "Where the asymmetry is near 1, Vzz's sign and axis say little."]}, "run_times": {"this_property": ["r²SCAN+rVV10 single point with electric field gradients (10 atoms, 1,215 k-points): 2.8 min on 4 vCPUs (Intel Xeon).", "r²SCAN+rVV10 single point with electric field gradients on a coarser k-mesh as a check (10 atoms, 640 k-points): 2.4 min on 4 vCPUs (Intel Xeon).", "r²SCAN+rVV10 single point (10 atoms, 256 k-points): 16 s on 16 vCPUs (AMD EPYC).", "Together these used 25 vCPU-minutes."]}}